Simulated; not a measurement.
{"formula": "Nb3TeBr4Cl3", "space_group": "P3m1", "property": "electric field gradients and quadrupole couplings", "method": {"name": "r²SCAN+rVV10", "program": "dft", "known_error": "In our tests on 74 crystals, 83 quadrupole couplings of various elements lay typically 10% from the measured ones, and within 25% four times in five, though small ones can be far off."}, "notes": ["The gradients are for atoms at rest. Vzz is the tensor's principal value of largest size. A coupling is the size of eQVzz/h, for the isotope's tabulated quadrupole moment Q (Stone, IAEA, INDC(NDS)-0833, 2021). A site's number counts its element's sites in the structure's order.", "Spin–orbit coupling is left out, which can move the gradients at and beside Te. In our tests it moved some heavy elements' by next to nothing, and Bi's in Bi₂Se₃ by over half."], "caution": "Some of these results are doubtful; see the notes after them.", "values": {"sites": {"Nb": {"Vzz_1e21_V_per_m2": -8.39, "asymmetry": 0.13, "isotope": "93Nb", "quadrupole_coupling_size_MHz": 64.9, "highest_NQR_line_MHz": 10.8}, "Te": {"Vzz_1e21_V_per_m2": -2.6, "asymmetry": 0.0}, "Br1": {"Vzz_1e21_V_per_m2": -6.29, "asymmetry": 0.0, "isotope": "79Br", "quadrupole_coupling_size_MHz": 47.0, "highest_NQR_line_MHz": 23.5}, "Br2": {"Vzz_1e21_V_per_m2": 17.6, "asymmetry": 0.92, "isotope": "79Br", "quadrupole_coupling_size_MHz": 132, "highest_NQR_line_MHz": 74.6}, "Cl": {"Vzz_1e21_V_per_m2": -4.96, "asymmetry": 0.21, "Vzz_axis": "at 90° to its shortest bond (to Nb)", "isotope": "35Cl", "quadrupole_coupling_size_MHz": 9.8, "highest_NQR_line_MHz": 4.93}}}, "structure": {"cell": {"a": 7.103, "c": 6.597}, "sites": [["Nb", "3d", 0.1362, 0.8638, 0], ["Te", "1a", 0, 0, 0.3199], ["Br", "1b", "1/3", "2/3", 0.7745], ["Br", "3d", 0.5013, 0.4987, 0.2148], ["Cl", "3d", 0.8358, 0.1642, 0.7657]], "relaxed_in": "r²SCAN+rVV10", "starting_structure": "a calculated one, made by putting other elements into a structure from the Materials Project or the Crystallography Open Database and relaxing it with the learned potential PET-OMat"}, "ground_state": {"method": "r²SCAN+rVV10", "program": "dft", "energy_above_hull_meV_per_atom": 2, "magnetic_order": "none"}, "notes_on_the_results": {"notes": ["By Löwdin's projections, Cl's p orbital along the axis of Vzz holds 1.81 electrons, and the two across it 1.73 each on average. These counts move charge from anions to cations, so they compare only between sites with like neighbours, and to about 0.03 electron. In our tests an imbalance of under 0.2 electron followed the gradient poorly.", "Where the asymmetry is near 1, Vzz's sign and axis say little.", "The remaining notes are on the crystal's structure and ground state.", "At its size, the gap in r²SCAN+rVV10 is typically 20 to 40% too narrow, by our tests, and can be under half the real one."]}, "run_times": {"this_property": ["r²SCAN+rVV10 single point with electric field gradients (11 atoms, 144 k-points): 24 s on 4 vCPUs (Intel Xeon).", "r²SCAN+rVV10 single point (11 atoms, 144 k-points): 27 s on 4 vCPUs (Intel Xeon).", "Together these used 3.4 vCPU-minutes."]}}